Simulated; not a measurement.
{"formula": "K3Pm3NpS8", "space_group": "R-3m", "property": "Mössbauer parameters", "of": {"nucleus": "237Np"}, "method": {"name": "r²SCAN+rVV10", "program": "our DFT code", "known_error": "In our tests its isomer shifts missed 6 measured ones by 6 mm/s on average, of a range of 92."}, "notes": ["The parameters are for atoms at rest. They are calculated with harder PAW data than usual. Velocities are for the γ ray of 59.54 keV. The coupling is eQVzz, for the ground level's tabulated quadrupole moment Q of +3886 mb (Stone, IAEA, INDC(NDS)-0833, 2021).", "Spin–orbit coupling is left out, which can move the gradients at and beside Np. In our tests it moved some heavy elements' by next to nothing, and Bi's in Bi₂Se₃ by over half.", "The gradients are those of the magnetic state, whose order, uneven filling of the orbitals or slight distortion can give a site a gradient or an asymmetry that the structure's symmetry forbids.", "The remaining notes are on the crystal's structure and ground state.", "Pm is calculated as trivalent, with its 4f electrons held in the core, so their moment and levels are left out. Its PAW file is pslibrary's, regenerated with an added f projector that was set by agreement with VASP.", "A partly filled 5f shell has several states in r²SCAN, and a calculation can end in one that is up to 0.1 eV per atom above the lowest, with another gap and another ranking of the magnetic orders.", "The ground state's moments on neptunium are the spins alone, without the orbital moments that spin–orbit coupling brings. The real moments on neptunium, and their order, may be quite different, or they may vanish.", "r²SCAN puts the filled 5f levels of neptunium too high and the empty ones too low, so the real gap may be much wider than r²SCAN's.", "The ground state's values with spin–orbit coupling are our DFT code's without it, plus the changes that VASP finds in r²SCAN, since our DFT code can't add it with our PAW files that hold 4f electrons in the core.", "r²SCAN+rVV10 can choose the wrong magnetic order, or give one to a crystal that really has none."], "caution": "The crystal's structure or ground state is in some doubt; see the notes after the results.", "values": {"sites": {"Np": {"isomer_shift_mm_per_s": -4, "quadrupole_coupling_mm_per_s": null}}}, "structure": {"cell": {"a": 8.195, "c": 22.11}, "sites": [["K", "9d", 0.5, 0, 0.5], ["Pm", "9e", 0.5, 0, 0], ["Np", "3a", 0, 0, 0], ["S", "6c", 0, 0, 0.2639], ["S", "18h", 0.1603, 0.8397, 0.0672]], "relaxed_in": "r²SCAN+rVV10", "starting_structure": "a calculated one from the Alexandria database"}, "ground_state": {"method": "r²SCAN+rVV10", "program": "our DFT code", "energy_above_hull_meV_per_atom": 31, "magnetic_order_without_4f_moments": "antiferromagnetic"}, "notes_on_the_results": {"notes": ["At Np the calculation gives a quadrupole coupling eQVzz of −6.42 mm/s, from Vzz = −3.28 along c and η = 0.02, with Vzz in 10²¹ V/m².", "No quadrupole coupling is given as a value, since the f shell may be partly filled, and this calculation can't be relied on for which of its orbitals are filled.", "No hyperfine field is given, since at Np it usually comes mostly from the 5f electrons' orbital moment, which needs spin–orbit coupling.", "The isomer shift is against NpAl₂, from the density at the nucleus by a straight line that is fitted to the measured shifts of 6 sites. So few sites, of which only one is in a metal, make the known error itself unsure. The one of Np(VI) was missed by 16 mm/s when it was left out of the fit. We haven't compared this nucleus's calculated couplings with measured ones. Any hyperfine field from the 4f moments of Pm is left out.", "The remaining notes are on the crystal's structure and ground state.", "The spins lie 8.2 Å or more apart and hardly couple, so they would be paramagnetic at all but the lowest temperatures.", "The ground state's band edges weren't searched for again with spin–orbit coupling, so its gap with that may be too wide."]}, "run_times": {"this_property": ["Our DFT code, r²SCAN+rVV10 single point with electric field gradients (30 atoms, 64 k-points, spin-polarised, 800 eV cutoff): 5.9 min on 16 vCPUs (AMD EPYC)."]}}